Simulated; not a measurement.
{"formula": "ScTl", "space_group": "P4/mmm", "property": "magnetic ground state among collinear orders", "method": {"name": "r²SCAN", "program": "dft", "known_error": "On metals with no moment on V to Ni or in an f shell in our tests, it told rightly whether a magnet has a net moment or is an antiferromagnet in 4 of 7, gave moments to 7 of 18 that have no magnetic order, and made weak magnets' moments several times too large. Its competing phases and elements may have used any of our builds. Put on one zero, their energies agreed within 0.13 meV per atom in nine of ten, but about one magnetic run in fifty ended in another state."}, "notes": ["The moments are spins alone, and a site's is that within a sphere whose radius is about 0.4 of its atom's shortest bond.", "The values with spin–orbit coupling rest on a further run, with no atom moved and the spins started along c. All the others leave it out.", "r²SCAN can give a metal moments that are too large, or that the real one lacks, and can choose the wrong order."], "caution": "Some of these results are doubtful; see the notes after them.", "values": {"magnetic_order": "antiferromagnetic", "kind_of_order_is_decided_in_this_method": false, "net_moment_μB_per_formula_unit": 0.0, "site_moments_μB": {"Sc": [0.42, -0.42]}, "with_spin_orbit": {"sizes_of_spin_moments_μB": {"Sc": 0.42}}, "without_it_on_the_same_k_points": {"sizes_of_spin_moments_μB": {"Sc": 0.42}}, "list_of_orders": [{"order": "the ground state's order (spins opposed in none of the Sc–Sc pairs at 3.26 Å and all at 4.30 Å)", "energy_meV_per_magnetic_atom": -3.9}, {"order": "spins opposed in none of the Sc–Sc pairs at 3.26 Å and half at 4.30 Å", "energy_meV_per_magnetic_atom": -0.2}, {"order": "parallel spins", "energy_meV_per_magnetic_atom": 0}, {"order": "spins opposed in 1/4 of the Sc–Sc pairs at 3.26 Å and all at 4.30 Å", "energy_meV_per_magnetic_atom": 14.8}]}, "structure": {"cell": {"a": 3.266, "c": 4.298}, "sites": [["Sc", "1a", 0, 0, 0], ["Tl", "1d", 0.5, 0.5, 0.5]], "relaxed_in": "r²SCAN", "starting_structure": "a calculated one, made by putting other elements into a structure from the Materials Project or the Crystallography Open Database and relaxing it with the learned potential PET-OMat"}, "ground_state": {"method": "r²SCAN", "program": "dft", "energy_above_hull_meV_per_atom": 0}, "notes_on_the_results": {"notes": ["By their coarse meshes of k-points, the list's energies can be several meV off.", "Learned potentials relaxed some other structures of this formula and put them higher, and DFT didn't calculate them, so one may still be lower.", "The magnetic order is undecided, since the lowest states are too close to rank with confidence. One of them has a net moment of 0.5 μB per formula unit, and the values are for another. Spins are parallel out to 3.27 Å, and opposed in all of the Sc–Sc pairs at 4.30 Å and in none at 4.62 Å. The spins form alternating (001) layers, 4.3 Å apart.", "This is the lowest state found from nine collinear starts. The list's distances and energies, per Sc, are from rougher runs with fewer k-points, on the structure relaxed from parallel spins. With the two compared states relaxed and with the full k-points, this state lies 3.6 meV per Sc below parallel spins. The list leaves out further states, from +22 up."]}}